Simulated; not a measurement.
{"formula": "MgPd2Zn5", "space_group": "Pbam", "property": "relaxed structure and formation energy", "method": {"name": "r²SCAN", "program": "dft", "known_error": "On alloys and other crystals with few anions or none in our tests, it missed measured formation enthalpies by 0.05 eV per atom and volumes by 1.5% on average. Its competing phases and elements may have used any of our builds. Put on one zero, their energies agreed within 0.13 meV per atom in nine of ten, but about one magnetic run in fifty ended in another state."}, "notes": ["A learned potential took the relaxation's first steps, and DFT finished it. No distortion of lower symmetry was looked for, except any that an order of spins or orbitals brings, so the crystal may be unstable against one.", "The hull is built from a list of measured and predicted phases of these elements, in the same method. Most of those were relaxed by a learned potential and then loosely by DFT, which in a few left the potential's cell as it was.", "In our tests the cohesive energies of 22 transition metals missed by 0.4 eV per atom on average, and a compound carries its elements' errors in proportion.", "The states at the Fermi level are averaged over about 0.1 eV.", "A label such as Zn1 counts that element's sites, in the structure's order.", "The formation energy is relative to hcp Mg, fcc Pd (ferromagnetic in r²SCAN, unlike the real metal; the moments lower that metal by about 10 meV per Pd atom) and hcp Zn.", "Our list of phases has no other structure of this formula, so none was compared."], "values": {"formation_energy_eV_per_atom": -0.37, "energy_above_hull_meV_per_atom": 46, "cohesive_energy_eV_per_atom": 2.53, "band_gap_eV": 0.0, "states_at_fermi_level_per_eV_per_atom": 0.28, "unenhanced_sommerfeld_coefficient_mJ_per_K2_per_mol_of_atoms": 0.67, "density_g_per_cm3": 8.14, "volume_Å3_per_atom": 14.38, "magnetic_order": "none", "dimensions_of_bonding": 3, "is_polar": false, "nearest_neighbours_Å": {"Zn–Zn": 2.65, "Pd–Zn": 2.69, "Mg–Pd": 2.71}, "neighbours": {"Mg": "4 Pd at 2.71 Å and 8 Zn (4 at 2.76, 2 at 2.77 and 2 at 2.81 Å) [cuboctahedron]", "Pd": "10 Zn at 2.69 to 2.82 Å and 2 Mg at 2.71 Å [cuboctahedron]", "Zn1": "6 Zn at 2.71 Å, 4 Pd at 2.74 Å and 2 Mg at 2.77 Å [cuboctahedron]", "Zn2": "7 Zn at 2.65 to 2.77 Å, 4 Pd (2 at 2.69 and 2 at 2.72 Å) and 1 Mg at 2.81 Å [cuboctahedron]", "Zn3": "6 Zn (2 at 2.65, 2 at 2.71 and 2 at 2.74 Å), 4 Pd at 2.70 to 2.82 Å and 2 Mg at 2.76 Å [cuboctahedron]"}, "shortest_distances_of_other_pairs_Å": {"Mg–Mg": 3.77, "Pd–Pd": 3.77}, "lowest_mixture_of_other_formulas": [{"formula": "PdZn3", "space_group": "I4/mmm", "share_of_atoms": 0.5, "formation_energy_eV_per_atom": -0.376, "structure_is_from": "the Materials Project"}, {"formula": "Mg2PdZn3", "space_group": "R-3m", "share_of_atoms": 0.375, "formation_energy_eV_per_atom": -0.409, "structure_is_from": "Alexandria"}, {"formula": "PdZn", "space_group": "P4/mmm", "share_of_atoms": 0.125, "formation_energy_eV_per_atom": -0.596, "structure_is_from": "the Materials Project"}], "energy_above_that_mixture_meV_per_atom": 46}, "structure": {"cell": {"a": 5.534, "b": 11.026, "c": 3.771}, "sites": [["Mg", "2a", 0, 0, 0], ["Pd", "4h", 0.2443, 0.1269, 0.5], ["Zn", "2c", 0, 0.5, 0], ["Zn", "4g", 0.0028, 0.7455, 0], ["Zn", "4h", 0.2402, 0.3716, 0.5]], "relaxed_in": "r²SCAN", "before_relaxation": {"source": "a calculated one from the Alexandria database", "space_group": "Pbam", "cell": {"a": 5.54, "b": 11.03, "c": 3.903}, "sites": [["Mg", "2a", 0, 0, 0], ["Pd", "4h", 0.2414, 0.127, 0.5], ["Zn", "2c", 0, 0.5, 0], ["Zn", "4g", 0.003, 0.7443, 0], ["Zn", "4h", 0.2401, 0.3735, 0.5]]}}, "notes_on_the_results": {"notes": ["No lower state came from starting with parallel spins."]}, "run_times": {"relaxation_and_ground_state": ["The learned potential PET-MAD, first guess at the structure, which DFT may not use (16 atoms): 13 s on 4 vCPUs (Intel Xeon).", "r²SCAN single point, 2 runs (16 atoms): 15 s (140 k-points, light settings) and 32 s (48 k-points, spin-polarised) on 4 vCPUs.", "r²SCAN single point, 3 runs (16 atoms): from 9 s (140 k-points, spin-polarised, light settings) to 14 s (420 k-points) on 16 vCPUs (AMD EPYC), summing to 33 s.", "r²SCAN relaxation, 2 runs (16 atoms): 20 s (420 k-points, 4 steps) and 22 s (180 k-points, 11 steps) on 16 vCPUs (AMD EPYC).", "r²SCAN single point with band energies (16 atoms, 210 k-points, bands at 195 k-points): 19 s on 16 vCPUs (AMD EPYC).", "Together these used 29 vCPU-minutes."]}}